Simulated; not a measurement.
{"formula": "Ba3Te2S", "space_group": "P-3m1", "property": "large polarons", "method": {"name": "r²SCAN+rVV10, by Fröhlich's model and Feynman's solution of it, from the band masses, the Born charges and the vibrations at Γ, with the response to a field in r²SCAN", "program": "dft", "known_error": "In our tests on six simple semiconductors and halides, the electrons' coupling lay within 20% of the value that follows from measurements in five (listed by Devreese, arXiv:cond-mat/0004497) and was half of it in CuCl (whose measured phonon we took from memory), and holes, edges of d or f bands and compounds of Pb, Bi or Po weren't tested."}, "notes": ["Spin–orbit coupling is left out. Where an edge is made of the levels of Te, other than s levels, it can change that carrier's mass severalfold, and the other values change with the mass.", "Masses are in electron masses, at the polar phonons' energy from each band edge, and α is the Fröhlich coupling. The model leaves out short-range forces, which can trap a carrier whatever its α.", "The remaining notes are on the crystal's structure and ground state.", "The gap in r²SCAN+rVV10 is typically 20 to 30% too narrow, by our tests.", "With spin–orbit coupling a gap in r²SCAN+rVV10 is usually too narrow, so it needn't be nearer the real one than the gap without."], "values": {"electron_frohlich_coupling": 1.84, "electron_polaron_binding_meV": 41, "electron_polaron_mass_m_e": 0.59, "hole_frohlich_coupling": 2.24, "hole_polaron_binding_meV": 51, "hole_polaron_mass_m_e": 1.1, "mean_longitudinal_polar_phonon_meV": 22}, "structure": {"cell": {"a": 4.8, "c": 11.829}, "sites": [["Ba", "1a", 0, 0, 0], ["Ba", "2d", "1/3", "2/3", 0.3535], ["Te", "2d", "1/3", "2/3", 0.8234], ["S", "1b", 0, 0, 0.5]], "relaxed_in": "r²SCAN+rVV10", "starting_structure": "a calculated one from the Open Quantum Materials Database"}, "ground_state": {"method": "r²SCAN+rVV10", "program": "dft", "energy_above_hull_meV_per_atom": 28, "magnetic_order": "none"}, "notes_on_the_results": {"notes": ["ε∞ is 5.15 and ε₀ is 12.0, and 1/ε∞ − 1/ε₀, as a mean over directions, is 0.111. The longitudinal polar modes that screen most lie between 15 and 26 meV.", "Electrons, at M: the conductivity mass is 0.40, and α uses ⟨√m⟩² = 0.44. Summed over the polar modes, α is 1.84, and with a mean phonon of 22 meV the length √(ħ/2mω) is 19.9 Å. The polaron is bound by 41.3 meV, and its mass is 0.59. With the band's anisotropy, the coupling is taken to add to the polaron's mass as α = 2.07 would in a round band. By direction and band, the masses run from about 0.29 to 1.3 or more, so one mass stands for them only roughly.", "Holes, at Γ: the conductivity mass is 0.69, and α uses ⟨√m⟩² = 0.65, over 2 bands. Summed over the polar modes, α is 2.24, and with a mean phonon of 22 meV the length √(ħ/2mω) is 16.3 Å. The polaron is bound by 50.7 meV, and its mass is 1.1. The bands' mixing, which is left out, would make the polaron heavier. By direction and band, the masses run from about 0.25 to 1.4 or more, so one mass stands for them only roughly."]}, "run_times": {"this_property": ["r²SCAN+rVV10 finite-difference Γ-point phonons with their ground state (6 atoms, 72 k-points): 21 s on 16 vCPUs (AMD EPYC).", "r²SCAN DFPT permittivity and Born charges with their ground state (6 atoms, 72 k-points, further k-points of its own for the field's response): 48 s on 4 vCPUs (AMD EPYC).", "r²SCAN+rVV10 single point with band energies, 2 runs (6 atoms, 50 k-points): 18 s (bands at 98 k-points) and 18 s (bands at 56 k-points) on 4 vCPUs (AMD EPYC).", "Together these used 11 vCPU-minutes."]}}